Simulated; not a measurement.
{"formula": "MgMn2S4", "space_group": "P2/m", "property": "relaxed structure and formation energy", "method": {"name": "r²SCAN", "program": "dft", "known_error": "On compounds other than oxides and halides in our tests, it missed measured formation enthalpies by 0.06 eV per atom and volumes by 1.6% on average. Its competing phases and elements may have used any of our builds. Put on one zero, their energies agreed within 0.13 meV per atom in nine of ten, but about one magnetic run in fifty ended in another state."}, "notes": ["A learned potential took the relaxation's first steps, and DFT finished it. No distortion of lower symmetry was looked for, except any that an order of spins or orbitals brings, so the crystal may be unstable against one.", "The hull is built from a list of measured and predicted phases of these elements, in the same method. Most of those were relaxed by a learned potential and then loosely by DFT, which in a few left the potential's cell as it was.", "In our tests the cohesive energies of 22 transition metals missed by 0.4 eV per atom on average, and a compound carries its elements' errors in proportion.", "A label such as Mn1 counts that element's sites, in the structure's order.", "The formation energy is relative to hcp Mg, antiferromagnetic δ-Mn (lower in r²SCAN than its usual form) and orthorhombic S₈.", "Its gap is called direct or indirect in the zone of the magnetic cell, which is twice as large as the crystal's primitive cell and folds its bands.", "r²SCAN can choose the wrong magnetic order, or give one to a crystal that really has none."], "caution": "Some of these results are doubtful; see the notes after them.", "structure": {"cell": {"a": 6.032, "b": 3.404, "c": 6.355, "beta": 91.74}, "sites": [["Mg", "1a", 0, 0, 0], ["Mn", "1d", 0.5, 0, 0], ["Mn", "1f", 0, 0.5, 0.5], ["S", "2m", 0.205, 0, 0.6659], ["S", "2n", 0.2886, 0.5, 0.1598]], "relaxed_in": "r²SCAN", "before_relaxation": {"source": "a calculated one from the Materials Project", "space_group": "P2/m", "cell": {"a": 6.032, "b": 3.436, "c": 6.342, "beta": 91.74}, "sites": [["Mg", "1a", 0, 0, 0], ["Mn", "1d", 0.5, 0, 0], ["Mn", "1f", 0, 0.5, 0.5], ["S", "2m", 0.205, 0, 0.6652], ["S", "2n", 0.2909, 0.5, 0.1628]]}}, "values": {"formation_energy_eV_per_atom": -1.057, "energy_above_hull_meV_per_atom": 77, "cohesive_energy_eV_per_atom": 3.91, "band_gap_eV": 0.8, "gap_is_direct": false, "least_direct_gap_eV": 0.92, "density_g_per_cm3": 3.34, "volume_Å3_per_atom": 18.63, "magnetic_order": "antiferromagnetic", "kind_of_order_is_decided_in_this_method": true, "net_moment_μB_per_formula_unit": 0.0, "dimensions_of_bonding": 3, "is_polar": false, "nearest_neighbours_Å": {"Mn–S": 2.34, "Mg–S": 2.49}, "neighbours": {"Mg": "6 S (2 at 2.49 and 4 at 2.62 Å) [MgS₆ octahedron, angles 81 to 99°]", "Mn1": "6 S (4 at 2.37 and 2 at 2.73 Å) [MnS₆ octahedron, uneven bonds]", "Mn2": "6 S (4 at 2.34 and 2 at 2.82 Å) [MnS₆ octahedron, uneven bonds, angles 86 to 94°]", "S1": "3 Mn (2 at 2.34 and 1 at 2.73 Å) and 1 Mg at 2.49 Å", "S2": "3 Mn (2 at 2.37 and 1 at 2.82 Å) and 2 Mg at 2.62 Å"}, "shortest_distances_of_other_pairs_Å": {"Mg–Mn": 3.02, "Mg–Mg": 3.4, "Mn–Mn": 3.4}, "lowest_mixture_of_other_formulas": [{"formula": "MnS2", "space_group": "P-3m1", "share_of_atoms": 0.429, "formation_energy_eV_per_atom": -0.782, "structure_is_by_analogy": true}, {"formula": "MgS", "space_group": "Fm-3m", "share_of_atoms": 0.286, "formation_energy_eV_per_atom": -1.677, "structure_is_from": "the Materials Project"}, {"formula": "MnS", "space_group": "F-43m", "share_of_atoms": 0.286, "formation_energy_eV_per_atom": -1.12, "structure_is_from": "the Materials Project"}], "energy_above_that_mixture_meV_per_atom": 77}, "notes_on_the_results": {"notes": ["Through its 6 S, Mg shares faces with 2 Mn, edges with 2 Mg and 4 Mn, and corners with 4 Mn. Through its 6 S, Mn1 shares faces with 2 Mg, edges with 2 Mn, and corners with 4 Mg and 8 Mn (Mn–S–Mn 132 to 133°). Through its 6 S, Mn2 shares edges with 4 Mg and 2 Mn, and corners with 8 Mn (Mn–S–Mn 132 to 133°).", "Another structure of this formula, one from the Materials Project in space group Imma, lies 35 meV per atom below the crystal. That structure has a formation energy of −1.092 eV per atom and 18.9 Å³ per atom, and is listed with 14 atoms in its primitive cell. On its own mesh of k-points, that structure's gap is 0.1 eV in r²SCAN (a full calculation may find another magnetic order, and a gap that differs by about 1 eV).", "The MnS in the mixture lies 45 meV per atom below its usual form, which is in space group Fm-3m (COD 9008675).", "In its magnetic order, a distortion shifts atoms by up to 0.01 Å, which is averaged out in the structure that is given.", "Without a U, the gap in r²SCAN of a compound with moments on an open d shell can be several times too narrow."]}, "run_times": {"relaxation_and_ground_state": ["The learned potential PET-OMat, first guess at the structure, which DFT may not use (7 atoms): 10 s on 4 vCPUs (AMD EPYC).", "r²SCAN single point, 15 runs (spin-polarised): from 9 s (7 atoms, 72 k-points) to 29 s (7 atoms, 324 k-points) on 4 vCPUs (AMD EPYC), summing to 3.6 min.", "r²SCAN single point, 14 runs (spin-polarised): from 5 s (14 atoms, 84 k-points, light settings) to 23 s (28 atoms, 48 k-points, light settings) on 16 vCPUs (AMD EPYC), summing to 2.9 min.", "r²SCAN relaxation, 3 runs (spin-polarised): from 12 s (14 atoms, 80 k-points, 5 steps) to 18 s (14 atoms, 100 k-points, 6 steps) on 16 vCPUs (AMD EPYC), summing to 46 s.", "r²SCAN single point with band energies, 3 runs (14 atoms, 162 k-points, spin-polarised): from 17 s (bands at 30 k-points) to 39 s (bands at 151 k-points) on 16 vCPUs (AMD EPYC), summing to 76 s.", "Together these used 94 vCPU-minutes."]}}